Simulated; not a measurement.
{"formula": "Tl2TcI2Cl4", "space_group": "C2/m", "property": "altermagnetism and spin splitting", "method": {"name": "r²SCAN+rVV10", "program": "dft", "known_error": "Its classing of a given order agreed with a second analysis for all 137 antiferromagnets in our tests, so it is as sure as the calculated order and structure."}, "notes": ["These values belong to the calculated collinear order, which may well not be the real one, and another order would have others.", "The values leave out spin–orbit coupling.", "The remaining notes are on the crystal's structure and ground state.", "Without a U, the gap in r²SCAN+rVV10 of a compound with moments on an open d shell can be several times too narrow.", "r²SCAN+rVV10 can choose the wrong magnetic order, or give one to a crystal that really has none."], "structure": {"cell": {"a": 12.797, "b": 7.064, "c": 7.185, "beta": 124.39}, "sites": [["Tl", "4i", 0.2497, 0, 0.7949], ["Tc", "2a", 0, 0, 0], ["I", "4i", 0.2563, 0, 0.3109], ["Cl", "8j", 0.0228, 0.2352, 0.7925]], "relaxed_in": "r²SCAN+rVV10", "starting_structure": "a calculated one from the Alexandria database"}, "values": {"is_altermagnet": false, "largest_spin_moment_within_a_sphere_μB": 2.03}, "ground_state": {"method": "r²SCAN+rVV10", "program": "dft", "energy_above_hull_meV_per_atom": 6, "magnetic_order": "antiferromagnetic"}, "notes_on_the_results": {"notes": ["In the calculated order, spins are opposed in all of the Tc–Tc pairs at 7.06 Å and in all at 7.19 Å. The real crystal's pattern can be another.", "It isn't an altermagnet, since a translation takes one spin's atoms to the other's, which makes the two spins' bands the same at every k-point. None of the orders that were searched is one."]}}